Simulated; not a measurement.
{"formula": "SrCrSeO6", "space_group": "C2", "property": "orbital make-up of the electronic states", "method": {"name": "r²SCAN, with Löwdin's projections of the states", "program": "our DFT code", "known_error": "In our tests on 61 crystals, our DFT code and VASP agreed within 0.05 eV on a centre and 1 point on a share nine times in ten, but another choice of orbitals often changes a share by 10 to 60% of itself, and typically moves a centre by 0.1 eV, or by 0.3 for an early metal's d and 0.7 for a metal's p."}, "notes": ["Our DFT code projects the states on free atoms' orbitals, made orthogonal by Löwdin's method, and our own script averages over energy, so counts and shares are approximate.", "A shell's centre is the mean energy of the middle 80% of its filled states, over all its element's atoms, and its marks are the means around their 10% and 90% points. Its count includes its share of the bonds, so a formally empty shell has one too.", "What a shell has below the lowest energy that is counted, as in the 2s bands of N, O and F, is left out, so its count can be short.", "Energies are from the valence-band top, and states are counted down to −12 eV. A shell may have gaps between its marks, so its centre is a mean and needn't be a level. Weight in a distant band can pull a mark far out, and the centre too.", "The shares of the highest filled and the lowest empty state are means over any states that are degenerate with them. Those within 0.3 eV can differ, since a flatter band nearby can outweigh that state.", "The rest of the states lies in shells that aren't named, such as most elements' outer s, or in no orbital, as between the atoms. Most metals' empty p shells aren't projected on, so their neighbours' counts and shares take in part of that weight.", "The empty d shell of Sr is projected on for the shares, and not for the counts.", "The d shell of Sr is wide enough to take in part of the neighbours' states, so its weight in the filled states can be too high.", "These states are calculated without spin–orbit coupling, which would split Se 4p.", "The remaining notes are on the crystal's structure and ground state.", "r²SCAN can choose the wrong magnetic order, or give one to a crystal that really has none."], "caution": "The crystal's structure or ground state is in some doubt; see the notes after the results.", "values": {"filled_shells": {"Cr 3d": {"electrons_per_atom": 3.9, "centre_eV": -2.88, "lower_mark_eV": -6.1, "upper_mark_eV": -0.2}, "Se 4p": {"electrons_per_atom": 1.4, "centre_eV": -7.04, "lower_mark_eV": -7.4, "upper_mark_eV": -5.1}, "O 2p": {"electrons_per_atom": 4.9, "centre_eV": -3.34, "lower_mark_eV": -6.7, "upper_mark_eV": -1.5}}, "shares_within_0.3_eV_of_the_valence_band_top_percent": {"Cr 3d": 54, "O 2p": 40, "Sr 4d": 1, "Se 4p": 1, "the rest": 4}, "shares_within_0.3_eV_of_the_conduction_band_bottom_percent": {"Cr 3d": 61, "O 2p": 34, "Sr 4d": 1, "Se 4p": 1, "the rest": 4}, "shares_of_the_highest_filled_state_percent": {"Cr 3d": 52, "O 2p": 43, "the rest": 4}, "shares_of_the_lowest_empty_state_percent": {"Cr 3d": 62, "O 2p": 31, "Sr 4d": 1, "Se 4p": 1, "the rest": 5}}, "structure": {"cell": {"a": 5.018, "b": 8.44, "c": 5.384, "beta": 91.48}, "sites": [["Sr", "2a", 0, 0, 0], ["Cr", "2b", 0, 0.6734, 0.5], ["Se", "2b", 0, 0.33, 0.5], ["O", "4c", 0.1173, 0.4889, 0.6909], ["O", "4c", 0.1805, 0.1914, 0.6916], ["O", "4c", 0.2051, 0.8041, 0.6961]], "relaxed_in": "r²SCAN", "starting_structure": "a calculated one from the Alexandria database"}, "ground_state": {"method": "r²SCAN", "program": "our DFT code", "energy_above_hull_meV_per_atom": 125, "magnetic_order": "antiferromagnetic"}, "notes_on_the_results": {"notes": ["The remaining notes are on the crystal's structure and ground state.", "Without a U, the gap in r²SCAN of a compound with moments on an open d shell can be several times too narrow."]}, "run_times": {"this_property": ["Our DFT code, r²SCAN single point with density of states, 2 runs (18 atoms, 175 k-points, 936-point k-mesh for the density of states, spin-polarised): 2.3 min each on 16 vCPUs (AMD EPYC).", "Of these, the runs added for the analysis of the shells (methods run: r²SCAN) used 37 vCPU-minutes.", "Of these, the runs added for the analysis of the band edges (methods run: r²SCAN) used 37 vCPU-minutes.", "A calculation may also rest on runs that weren't added for it."]}}